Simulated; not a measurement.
{"formula": "Cs2LiIr(CN)6", "space_group": "Fm-3m", "property": "orbital make-up of the electronic states", "method": {"name": "r²SCAN, with Löwdin's projections of the states", "program": "our DFT code", "known_error": "In our tests on 61 crystals, our DFT code and VASP agreed within 0.05 eV on a centre and 1 point on a share nine times in ten, but another choice of orbitals often changes a share by 10 to 60% of itself, and typically moves a centre by 0.1 eV, or by 0.3 for an early metal's d and 0.7 for a metal's p."}, "notes": ["Our DFT code projects the states on free atoms' orbitals, made orthogonal by Löwdin's method, and our own script averages over energy, so counts and shares are approximate.", "A shell's centre is the mean energy of the middle 80% of its filled states, over all its element's atoms, and its marks are the means around their 10% and 90% points. Its count includes its share of the bonds, so a formally empty shell has one too.", "What a shell has below the lowest energy that is counted, as in the 2s bands of N, O and F, is left out, so its count can be short.", "Energies are from the valence-band top, and states are counted down to −12 eV, or −17 for Cs 5p. A shell may have gaps between its marks, so its centre is a mean and needn't be a level. Weight in a distant band can pull a mark far out, and the centre too.", "The shares of the highest filled and the lowest empty state are means over any states that are degenerate with them. Those within 0.3 eV can differ, since a flatter band nearby can outweigh that state.", "The rest of the states lies in shells that aren't named, such as most elements' outer s, or in no orbital, as between the atoms. Most metals' empty p shells aren't projected on, so their neighbours' counts and shares take in part of that weight.", "The empty d shell of Cs isn't projected on, so the other atoms' shares take in part of that weight.", "These states are calculated without spin–orbit coupling, which would split Cs 5p and Ir 5d.", "The remaining notes are on the crystal's structure and ground state.", "The gap in r²SCAN is typically 20 to 30% too narrow, by our tests.", "With spin–orbit coupling a gap in r²SCAN is usually too narrow, so it needn't be nearer the real one than the gap without."], "values": {"filled_shells": {"Cs 5p": {"electrons_per_atom": 6.0, "centre_eV": -6.66, "lower_mark_eV": -6.7, "upper_mark_eV": -6.6}, "Ir 5d": {"electrons_per_atom": 7.5, "centre_eV": -2.84, "lower_mark_eV": -6.8, "upper_mark_eV": -0.1}, "C 2p": {"electrons_per_atom": 2.6, "centre_eV": -2.94, "lower_mark_eV": -6.5, "upper_mark_eV": -1.3}, "N 2p": {"electrons_per_atom": 3.6, "centre_eV": -2.1, "lower_mark_eV": -4.0, "upper_mark_eV": -0.6}}, "shares_within_0.3_eV_of_the_valence_band_top_percent": {"Ir 5d": 52, "N 2p": 41, "C 2p": 5, "the rest": 1}, "shares_within_0.3_eV_of_the_conduction_band_bottom_percent": {"C 2p": 42, "N 2p": 34, "Ir 5d": 3, "the rest": 22}, "shares_of_the_highest_filled_state_percent": {"Ir 5d": 51, "N 2p": 41, "C 2p": 7, "the rest": 1}, "shares_of_the_lowest_empty_state_percent": {"C 2p": 33, "N 2p": 25, "Ir 5d": 6, "the rest": 36}}, "structure": {"cell": {"a": 10.719}, "sites": [["Cs", "8c", 0.25, 0.25, 0.25], ["Li", "4a", 0, 0, 0], ["Ir", "4b", 0.5, 0.5, 0.5], ["C", "24e", 0.3127, 0, 0], ["N", "24e", 0.2043, 0, 0]], "relaxed_in": "r²SCAN", "starting_structure": "a measured one from the Crystallography Open Database"}, "ground_state": {"method": "r²SCAN", "program": "our DFT code", "energy_above_hull_meV_per_atom": 14, "magnetic_order": "none"}, "notes_on_the_results": {"notes": ["The highest energy at which Cs 5p holds most of the states is −6.56 eV, and the next band begins 1.15 eV above that."]}, "run_times": {"this_property": ["Our DFT code, r²SCAN single point with density of states (16 atoms, 4×4×4 k-mesh, 9×9×9 k-mesh for the density of states): 8 s on 16 vCPUs (AMD EPYC)."]}}